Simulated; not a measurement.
{"material": "amorphous Hf₂Si₂O₅N₂", "defect": "N vacancy", "method": "These results are calculated by density functional theory, in the hybrid HSE06 unless a key names another functional. The film is modelled by 6 periodic cells, with no surface, which were chosen from 12 for a low energy, a wide gap and few dangling bonds. First the learned potential PET-MAD-S 1.6 quenched them from the melt at about 70 K/ps, with springs to keep hot anions from pairing. r²SCAN then aged each by keeping whichever of over 100 local disturbances lowered it, and r²SCAN+rVV10 relaxed it to zero stress. Plain r²SCAN then relaxed its atoms once more. Each site is a random N atom of a cell. The film only relaxes about the defect, and isn't melted or annealed with it. The search can move the defect by a bond or more, and to another place at each charge. Our plane-wave PAW DFT code relaxed each charge at fixed volume and spin, first in r²SCAN (500 eV) from distorted starts and from the neighbouring charges' structures, and then in HSE06 (450 eV) from the best of those, at Γ. Spin–orbit coupling and zero-point motion are left out. Charged cells have Kumagai and Oba's correction, and vertical levels that of Gake et al., both in our own code, with the film's dielectric constants from perturbation theory in r²SCAN, at Γ in one to three of its cells.", "known_error": "In our tests, mostly on vacancies, H and main-group guests in oxides and nitrides, a site's thermodynamic level in HSE06 moved by 0.05 eV in VASP at the same structures (root mean square), by 0.2 in a cell four times as large, and by 0.2 with 60% more starts, which moved a mean of six sites by 0.1. Most hardly moved, and a few by 1 eV or more. Those starts moved HSE06's vertical levels by 0.4 eV, and formation energies in both HSE06 and r²SCAN by 0.2, apart from two sites in Si₃N₄. Where we compared them, HSE06's gaps of such cells lay from about 1.5 eV under measured ones (SiO₂ and AlN) to about 1 over (Nb₂O₅), so whether a level near an edge is in a real film's gap isn't settled.", "check_against_measurements": "We found no measured level of an identified defect in an amorphous nitride. In HSE06, eleven vertical levels in amorphous oxides were 0.9 eV from measured absorption, photoemission and detrapping energies (root mean square), which misses our bar of 0.6, though an absorption also has the attraction that these leave out. The error in a change was 1.2 eV, against 2.1 for predicting none. HSE06's thermodynamic levels in two silicate glasses failed against redox potentials in melts: under 80% of pairs were in order, and changes were worse than predicting none. A melt compensates each charge and these cells don't, and the errors follow the defect's charge, by about 1 eV for each unit.", "definitions": "A level is the Fermi level at which two relaxed charges are equal in energy, whatever barrier lies between them. A vertical level keeps the atoms of its first charge, and has no attraction between electron and hole. Each method's edges are its own highest filled and lowest empty levels of the same cell with nothing added. They can be tail states, and they and the film's own traps can lie on the miscoordinated atoms that a fast quench leaves. U is the level at which a charge gains an electron less that at which it loses one. It is given only at sites where every carrier is on or beside the defect, so its mean needn't be the difference of the mean levels. A carrier counts as spread if under about half of it lies in a sphere of 15 atoms' volume. So small a cell can't hold a shallow, hydrogen-like state. A state with no unpaired electron is spin-restricted. Each method has its own state of each charge, which is the lowest that it found, except that one with a spread carrier has to be 0.7 eV lower to count, and one with a carrier trapped elsewhere 0.5 eV. Charges that weren't tried can be lower, as the film itself can trap further carriers. A bond is any contact within 0.45 Å of the covalent radii's sum that no third atom bridges at over 80°. Formation energies have the Fermi level at the method's own valence edge, and exchange atoms with N₂ molecules. They leave out what the glass itself gained, where undoing the defect shows a gain. That as first relaxed is of the vacancy where it was made, with no search. An atom's spin or share is that in its Voronoi cell.", "charges_tried": ["+3", "+2", "+1", "0", "−1"], "site": "6 of 6", "place_angstrom": [8.59, 0.63, 0.89], "bonds_of_the_N_that_was_there_in_r2scan": "Si at 1.69, Hf at 2.12, Hf at 2.24, Hf at 2.30 Å", "the_host_cells_atoms_by_number_of_bonds_in_r2scan": {"Hf": {"5": 5, "6": 11, "7": 4}, "N": {"3": 12, "4": 8}, "O": {"2": 18, "3": 31, "4": 1}, "Si": {"4": 18, "5": 2}}, "structure_before_relaxing_made_from_the_r2scan_host": {"lattice_angstrom": [[11.024, -0.077, -0.093], [-0.079, 11.324, 0.432], [-0.09, 0.417, 10.899]], "positions_angstrom": {"Hf1": [6.09, 1.53, 8.98], "Hf2": [8.43, 10.49, 3.09], "Hf3": [1.58, 3.59, 2.9], "Hf4": [5.06, 10.51, 1.46], "Hf5": [4.3, 9.34, 9.01], "Hf6": [10.62, 0.95, 1.78], "Hf7": [9.83, 2.17, 5.11], "Hf8": [8.04, 10.81, 10.85], "Hf9": [10.64, 4.67, 10.72], "Hf10": [9.04, 4.27, 2.69], "Hf11": [8.97, 3.08, 8.25], "Hf12": [4.2, 6.08, 1.06], "Hf13": [1.22, 7.35, 8.74], "Hf14": [5.39, 2.86, 1.69], "Hf15": [4.66, 0.62, 5.71], "Hf16": [7.58, 7.58, 1.77], "Hf17": [5.88, 6.02, 4.32], "Hf18": [6.83, 9.03, 6.54], "Hf19": [0.62, 0.16, 7.28], "Hf20": [3.32, 4.26, 9.53], "N21": [4.47, 4.18, 0.36], "N22": [9.35, 8.42, 0.52], "N23": [6.38, 4.64, 5.89], "N24": [2.34, 3.89, 4.8], "N25": [6.11, 8.58, 8.34], "N26": [2.77, 8.55, 7.94], "N27": [10.35, 4.59, 8.78], "N28": [3.22, 1.87, 6.71], "N29": [10.28, 10.21, 2.36], "N30": [0.1, 7.03, 10.56], "N31": [4.55, 11.36, 8.29], "N32": [3.53, 11.46, 4.35], "N33": [2.95, 11.33, 1.57], "N34": [6.99, 7.4, 5.27], "N35": [7.08, 9.57, 1.71], "N36": [0.62, 6.29, 7.1], "N37": [1.99, 0.59, 9.16], "N38": [8.11, 6.02, 3.23], "N39": [8.09, 1.12, 8.86], "O40": [8.86, 3.36, 10.31], "O41": [8.59, 8.53, 3.56], "O42": [5.82, 3.94, 3.45], "O43": [9.76, 11.42, 6.86], "O44": [5.31, 10.02, 5.45], "O45": [4.89, 7.45, 10.23], "O46": [0.99, 9.53, 0.45], "O47": [0.25, 1.16, 10.98], "O48": [2.34, 5.95, 9.48], "O49": [0.98, 5.07, 1.56], "O50": [7.14, -0.26, 6.49], "O51": [7.63, 3.17, 1.69], "O52": [4.08, 6.22, 5.09], "O53": [8.42, 1.95, 6.56], "O54": [4.57, 9.25, 2.95], "O55": [1.57, 3.82, 7.44], "O56": [10.68, 3.61, 3.78], "O57": [8.69, 10.21, 8.87], "O58": [9.91, 6.76, 5.06], "O59": [10.83, 1.75, 8.39], "O60": [9.41, 0.84, 3.57], "O61": [9.27, 7.57, 8.9], "O62": [6.63, 5.94, 8.47], "O63": [1.45, 6.4, 4.51], "O64": [0.75, 8.58, 5.9], "O65": [3.11, 8.83, 5.13], "O66": [4.48, 4.62, 7.97], "O67": [5.93, 1.95, 5.16], "O68": [1.47, 3.31, 10.19], "O69": [11.08, 9.4, 8.26], "O70": [7.42, 7.37, 10.6], "O71": [0.76, 1.85, 5.85], "O72": [6.83, 3.38, 8.17], "O73": [10.47, 2.99, 1.45], "O74": [3.44, 2.48, 2.37], "O75": [6.36, 2.54, 10.73], "O76": [8.83, 8.86, 6.69], "O77": [1.34, 1.47, 2.88], "O78": [6.04, 11.15, 10.55], "O79": [9.16, 5.91, 11.56], "O80": [8.17, 3.26, 4.29], "O81": [3.55, 10.05, 10.79], "O82": [10.08, 3.82, 6.45], "O83": [5.72, 6.71, 2.21], "O84": [4.07, 2.23, 9.29], "O85": [0.35, 7.68, 2.18], "O86": [5.6, 0.86, 1.91], "O87": [3.16, 5.25, 2.84], "O88": [2.58, 7.16, 0.89], "O89": [2.0, 10.73, 6.64], "Si90": [8.4, 0.37, 7.3], "Si91": [9.38, 7.33, 10.55], "Si92": [3.4, 1.16, 8.24], "Si93": [4.08, 9.84, 4.34], "Si94": [0.16, 4.71, 7.44], "Si95": [0.42, 7.02, 5.6], "Si96": [2.19, 9.13, 6.43], "Si97": [6.04, 4.7, 7.55], "Si98": [2.03, 2.91, 6.14], "Si99": [2.28, 10.51, 0.27], "Si100": [2.82, 5.51, 4.44], "Si101": [0.88, 1.87, 9.71], "Si102": [1.08, 6.67, 1.13], "Si103": [9.5, 8.98, 8.13], "Si104": [6.31, 7.25, 9.37], "Si105": [10.78, 8.97, 1.37], "Si106": [2.92, 0.9, 2.57], "Si107": [7.98, 2.14, 0.44], "Si108": [8.48, 7.16, 4.46], "Si109": [6.6, 3.36, 4.82]}}, "gap_in_hse06_ev": 4.27, "gap_in_r2scan_ev": 3.34, "levels": [{"charges": "+3/+2", "above_valence_edge_in_hse06_ev": 2.56, "below_conduction_edge_in_hse06_ev": 1.71, "above_valence_edge_in_r2scan_ev": 1.79}, {"charges": "+2/+1", "above_valence_edge_in_hse06_ev": 1.62, "below_conduction_edge_in_hse06_ev": 2.66, "above_valence_edge_in_r2scan_ev": 1.03}, {"charges": "+1/0", "above_valence_edge_in_hse06_ev": 3.53, "below_conduction_edge_in_hse06_ev": 0.74, "above_valence_edge_in_r2scan_ev": 2.92}, {"charges": "0/−1", "above_valence_edge_in_hse06_ev": 4.38, "below_conduction_edge_in_hse06_ev": -0.11, "above_valence_edge_in_r2scan_ev": 3.64, "notes_on_hse06": ["Here it lies above the conduction edge, so charge −1 is at best metastable."]}, {"charges": "+3/+1", "above_valence_edge_in_hse06_ev": 2.09, "below_conduction_edge_in_hse06_ev": 2.19, "above_valence_edge_in_r2scan_ev": 1.41}], "vertical_levels": [{"from_charge": "+2", "to_charge": "+3", "above_valence_edge_in_hse06_ev": -0.05, "below_conduction_edge_in_hse06_ev": 4.32, "notes_on_hse06": ["Here it lies within the valence band."]}, {"from_charge": "+2", "to_charge": "+1", "above_valence_edge_in_hse06_ev": 3.31, "below_conduction_edge_in_hse06_ev": 0.96}, {"from_charge": "+1", "to_charge": "+2", "above_valence_edge_in_hse06_ev": 0.07, "below_conduction_edge_in_hse06_ev": 4.2}, {"from_charge": "0", "to_charge": "+1", "above_valence_edge_in_hse06_ev": 2.35, "below_conduction_edge_in_hse06_ev": 1.93}, {"from_charge": "−1", "to_charge": "0", "above_valence_edge_in_hse06_ev": 3.25, "below_conduction_edge_in_hse06_ev": 1.02}], "u_by_charge_in_hse06_ev": {"+2": -0.94, "+1": 1.92, "0": 0.85}, "neutral_formation_energy_as_first_relaxed_in_hse06_ev": 3.81, "neutral_formation_energy_as_first_relaxed_in_r2scan_ev": 4.02, "states_in_hse06": [{"charge": "+3", "unpaired_electrons": 0, "lowest_of_the_charges_tried_at_fermi_levels": "below 2.09 eV", "formation_energy_in_hse06_ev": -4.82, "formation_energy_in_r2scan_ev": -2.68, "correction_included_in_hse06_ev": 0.76, "N_atoms_that_moved_over_1.2_angstrom_and_may_have_moved_the_defect": 1, "unpaired_electrons_tried_in_either_method": [0], "starts": {"HSE06": 1, "r²SCAN": 8}, "largest_force_ev_per_angstrom": 0.034, "relaxed_positions_of_atoms_that_moved_over_0.15_angstrom": {"Hf2": [7.58, 10.77, 3.14], "Hf4": [4.99, 10.39, 1.36], "Hf5": [4.47, 9.42, 9.08], "Hf6": [10.48, 1.04, 1.89], "Hf9": [10.58, 4.5, 10.67], "Hf12": [4.37, 6.04, 1.1], "Hf15": [4.22, 0.76, 5.82], "Hf17": [6.08, 6.05, 4.36], "N26": [2.89, 8.6, 8.08], "N27": [10.23, 4.73, 8.76], "N28": [2.97, 1.96, 6.93], "N29": [8.51, 11.82, 1.38], "N30": [0.24, 7.53, 10.68], "N34": [7.18, 7.49, 5.19], "N35": [6.94, 9.54, 1.59], "N36": [0.51, 6.5, 7.06], "N38": [8.36, 6.14, 3.25], "O41": [8.57, 8.84, 3.41], "O44": [6.17, 10.25, 4.63], "O46": [0.95, 9.7, 0.62], "O47": [0.11, 1.18, 11.09], "O48": [2.2, 5.91, 9.54], "O49": [0.99, 4.93, 1.43], "O50": [7.13, -0.28, 6.64], "O52": [4.18, 6.27, 4.94], "O55": [1.41, 4.03, 7.37], "O58": [10.19, 7.35, 4.88], "O60": [9.32, 0.68, 3.55], "O61": [9.4, 7.61, 8.85], "O63": [1.5, 6.24, 4.49], "O64": [1.55, 8.54, 5.61], "O65": [4.17, 9.4, 5.8], "O67": [5.7, 1.98, 5.34], "O69": [11.17, 9.43, 8.07], "O73": [10.31, 2.92, 1.5], "O75": [6.36, 2.37, 10.77], "O78": [5.96, 11.01, 10.41], "O79": [9.31, 5.93, 11.38], "O83": [5.87, 6.65, 2.26], "O86": [5.9, 0.6, 2.03], "O88": [2.72, 7.05, 0.99], "O89": [2.18, 10.81, 6.65], "Si92": [3.32, 1.21, 8.4], "Si93": [4.54, 10.03, 4.28], "Si94": [0.0, 4.9, 7.39], "Si95": [0.66, 7.17, 5.51], "Si96": [2.65, 9.24, 6.53], "Si98": [1.89, 3.03, 6.19], "Si102": [1.24, 6.53, 1.2], "Si105": [11.01, 8.39, 0.79], "Si108": [8.68, 7.45, 4.37]}}, {"charge": "+2", "unpaired_electrons": 1, "carriers": "on or beside the defect", "formation_energy_in_hse06_ev": -2.26, "formation_energy_in_r2scan_ev": -0.89, "correction_included_in_hse06_ev": 0.3, "atoms_with_most_spin": [{"atom": "Si107", "spin": 0.49, "from_where_the_vacancy_was_made_angstrom": 2.0, "bonds": "O at 1.67, O at 1.68, O at 1.71, O at 1.92, Hf at 3.14 Å"}, {"atom": "Hf11", "spin": 0.14, "from_where_the_vacancy_was_made_angstrom": 4.2, "bonds": "O at 2.05, N at 2.09, O at 2.09, N at 2.13, O at 2.25, O at 2.38, Si at 3.14 Å"}], "unpaired_electrons_tried_in_either_method": [1], "starts": {"HSE06": 1, "r²SCAN": 22}, "largest_force_ev_per_angstrom": 0.037, "relaxed_positions_of_atoms_that_moved_over_0.15_angstrom": {"Hf2": [8.44, 10.42, 3.24], "Hf3": [1.8, 3.59, 2.93], "Hf6": [10.52, 1.18, 1.76], "Hf7": [9.82, 2.25, 4.98], "Hf8": [8.22, 10.88, 10.96], "Hf9": [11.13, 4.82, 10.53], "Hf10": [9.09, 4.44, 2.45], "Hf11": [8.89, 3.0, 8.13], "Hf16": [7.49, 7.58, 1.64], "N27": [10.2, 4.46, 8.85], "N29": [10.02, 10.4, 2.03], "N30": [0.23, 7.14, 10.66], "N36": [0.5, 6.29, 7.21], "N38": [8.25, 6.22, 3.07], "O40": [8.45, 1.35, 11.69], "O41": [8.89, 8.74, 3.96], "O43": [9.79, 11.22, 6.94], "O45": [4.69, 7.35, 10.12], "O48": [1.94, 5.68, 9.6], "O49": [0.89, 5.12, 1.74], "O51": [7.61, 3.43, 1.52], "O53": [8.52, 1.84, 6.48], "O56": [10.69, 3.31, 3.31], "O58": [9.87, 6.61, 5.11], "O70": [7.16, 7.34, 10.66], "O73": [9.94, 3.0, 0.8], "O75": [6.46, 2.66, 10.67], "O76": [8.77, 8.73, 6.83], "O77": [1.36, 1.49, 2.68], "O78": [6.19, 11.18, 10.63], "O79": [9.26, 5.91, 11.44], "O80": [8.21, 3.36, 4.18], "O85": [0.32, 7.82, 2.27], "O88": [2.6, 7.16, 1.09], "Si91": [9.54, 7.32, 10.61], "Si102": [1.08, 6.75, 1.31], "Si107": [8.17, 2.47, 0.26]}}, {"charge": "+1", "unpaired_electrons": 0, "carriers": "on or beside the defect", "lowest_of_the_charges_tried_at_fermi_levels": "above 2.09 eV and below 3.53 eV", "formation_energy_in_hse06_ev": -0.64, "formation_energy_in_r2scan_ev": 0.14, "correction_included_in_hse06_ev": 0.01, "shortest_new_or_shortened_unbridged_contacts_between_the_films_cations": ["Hf11–Si107 at 2.82 Å"], "unpaired_electrons_tried_in_either_method": [0, 2], "starts": {"HSE06": 1, "r²SCAN": 30}, "largest_force_ev_per_angstrom": 0.034, "relaxed_positions_of_atoms_that_moved_over_0.15_angstrom": {"Hf2": [8.46, 10.44, 3.25], "Hf3": [1.76, 3.62, 2.94], "Hf6": [10.54, 1.17, 1.72], "Hf7": [9.86, 2.33, 5.0], "Hf8": [8.19, 10.88, 10.96], "Hf9": [11.2, 4.82, 10.6], "Hf10": [9.14, 4.42, 2.43], "Hf16": [7.51, 7.57, 1.61], "N27": [10.29, 4.47, 8.9], "N29": [9.99, 10.39, 1.99], "N30": [0.31, 7.18, 10.72], "N35": [7.19, 9.62, 1.83], "N38": [8.31, 6.24, 3.04], "O40": [8.52, 1.42, 11.57], "O41": [8.93, 8.79, 4.05], "O43": [9.68, 11.29, 6.94], "O45": [4.7, 7.35, 10.13], "O48": [2.0, 5.72, 9.61], "O49": [1.0, 5.22, 1.79], "O51": [7.7, 3.37, 1.43], "O56": [10.72, 3.52, 3.54], "O57": [8.64, 10.02, 9.18], "O58": [9.88, 6.6, 5.12], "O61": [9.42, 7.44, 9.02], "O70": [7.18, 7.33, 10.63], "O73": [10.44, 3.1, 1.07], "O76": [8.74, 8.75, 6.91], "O78": [6.15, 11.17, 10.66], "O79": [9.33, 5.86, 11.42], "O80": [8.23, 3.39, 4.14], "O85": [0.39, 7.89, 2.32], "O88": [2.68, 7.23, 1.14], "Si90": [8.32, 0.47, 7.12], "Si91": [9.62, 7.29, 10.64], "Si102": [1.17, 6.82, 1.36], "Si103": [9.44, 8.93, 8.32], "Si107": [8.06, 2.49, 0.02]}}, {"charge": "0", "unpaired_electrons": 1, "carriers": "on or beside the defect", "lowest_of_the_charges_tried_at_fermi_levels": "above 3.53 eV", "formation_energy_in_hse06_ev": 2.89, "formation_energy_in_r2scan_ev": 3.07, "shortest_new_or_shortened_unbridged_contacts_between_the_films_cations": ["Hf11–Si107 at 2.80 Å", "Hf2–Hf18 at 3.65 Å"], "atoms_with_most_spin": [{"atom": "Hf2", "spin": 0.46, "from_where_the_vacancy_was_made_angstrom": 2.6, "bonds": "O at 2.01, N at 2.07, N at 2.07, O at 2.12, Hf at 3.65 Å"}, {"atom": "Hf18", "spin": 0.19, "from_where_the_vacancy_was_made_angstrom": 6.1, "bonds": "O at 1.99, N at 2.07, O at 2.08, N at 2.11, O at 2.16, Hf at 3.65 Å"}], "other_minima": [{"uncorrected_energy_over_this_in_hse06_ev": 0.91, "unpaired_electrons": 1}], "unpaired_electrons_tried_in_either_method": [1], "starts": {"HSE06": 2, "r²SCAN": 31}, "largest_force_ev_per_angstrom": 0.045, "relaxed_positions_of_atoms_that_moved_over_0.15_angstrom": {"Hf2": [8.35, 10.37, 3.34], "Hf6": [10.48, 1.1, 1.77], "Hf8": [8.2, 10.91, 11.0], "Hf9": [11.09, 4.82, 10.62], "Hf10": [9.06, 4.31, 2.46], "N27": [10.23, 4.52, 8.88], "N28": [3.06, 1.84, 6.78], "N29": [10.04, 10.37, 2.14], "N30": [0.17, 7.16, 10.67], "N34": [7.06, 7.47, 5.14], "N36": [0.48, 6.31, 7.21], "O40": [8.46, 1.39, 11.64], "O41": [8.82, 8.42, 3.4], "O44": [5.17, 10.09, 5.58], "O47": [0.09, 1.17, 10.96], "O48": [1.97, 5.73, 9.62], "O49": [0.97, 5.2, 1.75], "O50": [7.1, -0.25, 6.73], "O51": [7.61, 3.32, 1.44], "O56": [10.65, 3.47, 3.58], "O57": [8.75, 10.22, 9.01], "O73": [10.39, 3.08, 1.1], "O77": [1.31, 1.49, 2.73], "O85": [0.38, 7.84, 2.27], "Si102": [1.1, 6.79, 1.27], "Si107": [8.01, 2.44, 0.02]}}, {"charge": "−1", "unpaired_electrons": 0, "carriers": "on or beside the defect", "formation_energy_in_hse06_ev": 7.27, "formation_energy_in_r2scan_ev": 6.7, "correction_included_in_hse06_ev": 0.23, "N_atoms_that_moved_over_1.2_angstrom_and_may_have_moved_the_defect": 1, "shortest_new_or_shortened_unbridged_contacts_between_the_films_cations": ["Hf6–Si105 at 2.80 Å"], "unpaired_electrons_tried_in_either_method": [0], "starts": {"HSE06": 1, "r²SCAN": 41}, "largest_force_ev_per_angstrom": 0.032, "relaxed_positions_of_atoms_that_moved_over_0.15_angstrom": {"Hf2": [7.64, 10.79, 3.08], "Hf3": [1.38, 3.43, 2.8], "Hf4": [4.98, 10.43, 1.33], "Hf6": [10.41, 0.47, 1.81], "Hf7": [9.7, 2.08, 5.09], "Hf8": [8.15, 10.81, 10.99], "Hf15": [4.21, 0.72, 5.79], "Hf17": [6.04, 6.02, 4.34], "N24": [2.36, 3.71, 4.69], "N28": [2.93, 1.9, 6.88], "N29": [8.35, 12.06, 1.41], "N35": [6.91, 9.52, 1.59], "N36": [0.49, 6.47, 7.06], "N38": [8.24, 6.07, 3.31], "O41": [8.51, 8.72, 3.44], "O44": [6.13, 10.25, 4.68], "O47": [0.01, 1.12, 10.94], "O50": [7.13, -0.27, 6.74], "O52": [4.12, 6.13, 4.92], "O55": [1.44, 4.01, 7.27], "O57": [8.86, 10.27, 8.96], "O58": [10.13, 7.24, 4.9], "O60": [9.3, 0.62, 3.62], "O61": [9.41, 7.66, 8.94], "O63": [1.47, 6.17, 4.49], "O64": [1.48, 8.49, 5.58], "O65": [4.09, 9.34, 5.75], "O67": [5.69, 1.95, 5.36], "O69": [11.17, 9.41, 8.07], "O74": [3.38, 2.36, 2.25], "O77": [1.26, 1.31, 2.83], "O80": [8.03, 3.11, 4.26], "O82": [9.94, 3.88, 6.44], "O86": [5.78, 0.67, 1.96], "O87": [3.16, 5.11, 2.73], "O89": [2.14, 10.77, 6.62], "Si93": [4.53, 10.02, 4.26], "Si94": [0.02, 4.86, 7.38], "Si95": [0.62, 7.11, 5.5], "Si96": [2.59, 9.19, 6.52], "Si98": [1.86, 2.97, 6.1], "Si100": [2.87, 5.33, 4.32], "Si105": [10.81, 9.13, 1.54], "Si108": [8.6, 7.37, 4.4], "Si109": [6.47, 3.28, 4.86]}}]}